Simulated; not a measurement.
{"formula": "PrBr3", "space_group": "P6_3/m", "property": "lattice thermal conductivity", "of": {"temperature_K": 300}, "method": {"name": "the phonons' Boltzmann equation with three-phonon, four-phonon and isotope scattering, and wave-like tunnelling between branches, on forces from r²SCAN+rVV10", "program": "Our DFT code, phono3py 4.13 and FourPhonon 1.3, with our own scripts for the force constants", "known_error": "In our test of r²SCAN near 300 K on 44 crystals that are bonded in three dimensions, it lay typically 13% above single crystals' measured values and 50% above polycrystals', and one in ten was off by a factor of 2."}, "notes": ["The conductivity is a mean over directions, for the perfect lattice as it is at 0 K, whether or not that survives to this temperature.", "The force constants were fitted to the forces in 108 randomly displaced supercells, with Born charges found by perturbation theory in our DFT code with r²SCAN.", "The strongest bonds set the cubic forces' share, which says little of a loosely held atom.", "The carriers' medians are weighted by the heat that each mode carries, and that of the free path needn't be the product of the other two. These medians follow whichever modes still carry the heat, so more scattering can raise them.", "The carriers' speed along a direction is only its part that way, and the figures that name no direction are of the mean.", "Branches are counted from the lowest at each wavevector.", "The phonons' mesh has 1,377 wavevectors, and a listed mode's share of the heat is that of all its equivalent wavevectors together. The modes nearest Γ also stand for the longer waves that the mesh misses, so their shares, and those of the lowest frequencies, depend on the mesh.", "Tunnelling between branches is in the conductivity, and is left out of the shares of the heat and of the medians.", "The 4f levels of Pr, which scatter phonons and hold heat in a real crystal, are left out.", "Wavevectors q are in the reciprocal axes of the conventional cell.", "Our tests of these vibrations against measurement had no crystal with a partly filled 4f shell in the core.", "The remaining notes are on the crystal's structure and ground state.", "Pr is calculated as trivalent, with its 4f electrons held in the core, so their moment and levels are left out. Its PAW file is pslibrary's, regenerated with an added f projector that was set by agreement with VASP.", "The gap in r²SCAN+rVV10 is usually too narrow, but the 4f levels that are left out, above all Pr's and Tb's, can really lie inside a wide gap, and make the real one narrower still."], "caution": "The crystal's structure or ground state is in some doubt; see the notes after the results.", "values": {"conductivity_W_per_m_K": 1.9, "conductivity_by_axis_W_per_m_K": {"a": 1.4, "b": 1.4, "c": 2.8}, "isotopically_pure_conductivity_W_per_m_K": 1.9, "conductivity_in_100_nm_grains_W_per_m_K": 1.5, "conductivity_by_axis_within_one_100_nm_grain_W_per_m_K": {"a": 1.1, "b": 1.1, "c": 2.4}, "frequency_below_which_heat_is_carried_in_100_nm_grains_cm-1": {"50%": 54, "90%": 126}, "percent_of_heat_by_the_lowest_three_branches_in_100_nm_grains": 61, "lattice_thermal_diffusivity_mm2_per_s": 1.4, "isochoric_heat_capacity_MJ_per_m3_K": 1.33, "heat_carriers": {"median_free_path_nm": 10, "median_speed_km_per_s": 1.7, "median_lifetime_ps": 5.4, "percent_of_heat_capacity_that_carries_half_the_heat": 3.0}, "heat_carriers_along_the_best_direction": {"median_speed_km_per_s": 1.5, "median_lifetime_ps": 4.4, "percent_of_heat_capacity_that_carries_half_the_heat": 3.1}, "heat_carriers_along_the_worst_direction": {"median_speed_km_per_s": 1.3, "median_lifetime_ps": 6.7, "percent_of_heat_capacity_that_carries_half_the_heat": 0.94}, "frequency_below_which_heat_is_carried_cm-1": {"50%": 45, "90%": 122}, "percent_of_heat_by_frequency_cm-1": {"0 to 20": 19, "20 to 40": 26, "40 to 60": 18, "60 to 80": 10, "80 to 100": 6, "100 to 120": 9, "120 to 140": 8, "over 140": 4}, "percent_of_heat_by_branch": {"1": 21, "2": 21, "3": 25, "4": 2, "5": 4, "6": 2, "7 to 24": 24}, "modes_that_carry_the_most_heat": [{"branch": 3, "at": "q = (1/9, 0, 0)", "equivalent_wavevectors": 6, "frequency_cm-1": 17, "speed_km_per_s": 3.0, "lifetime_ps": 44, "percent_of_heat": 3.4}, {"branch": 3, "at": "q = (1/9, 0, 1/17)", "equivalent_wavevectors": 12, "frequency_cm-1": 26, "speed_km_per_s": 3.6, "lifetime_ps": 18, "percent_of_heat": 3.3}, {"branch": 3, "at": "q = (0, 0, 1/17)", "equivalent_wavevectors": 2, "frequency_cm-1": 15, "speed_km_per_s": 3.4, "lifetime_ps": 80, "percent_of_heat": 2.3}, {"branch": 2, "at": "q = (1/9, 0, 1/17)", "equivalent_wavevectors": 12, "frequency_cm-1": 14, "speed_km_per_s": 2.0, "lifetime_ps": 36, "percent_of_heat": 2.1}, {"branch": 2, "at": "q = (1/9, 0, 0)", "equivalent_wavevectors": 6, "frequency_cm-1": 13, "speed_km_per_s": 2.3, "lifetime_ps": 45, "percent_of_heat": 2.1}, {"branch": 1, "at": "q = (1/9, 0, 0)", "equivalent_wavevectors": 6, "frequency_cm-1": 9, "speed_km_per_s": 1.6, "lifetime_ps": 82, "percent_of_heat": 1.9}, {"branch": 1, "at": "q = (1/9, 0, 1/17)", "equivalent_wavevectors": 12, "frequency_cm-1": 10, "speed_km_per_s": 1.6, "lifetime_ps": 46, "percent_of_heat": 1.6}, {"branch": 3, "at": "q = (1/9, 0, 2/17)", "equivalent_wavevectors": 12, "frequency_cm-1": 38, "speed_km_per_s": 3.5, "lifetime_ps": 10, "percent_of_heat": 1.4}], "heat_capacity_weighted_anharmonic_linewidth_percent_of_frequency": 2.1, "cubic_forces_at_classical_thermal_displacements_percent_of_harmonic": 18, "four_phonon_percent_of_heat_carrying_phonons_scattering": 6, "tunnelling_percent_of_conductivity": 10}, "structure": {"cell": {"a": 7.938, "c": 4.435}, "sites": [["Pr", "2c", "1/3", "2/3", 0.25], ["Br", "6h", 0.3842, 0.0859, 0.25]], "relaxed_in": "r²SCAN+rVV10", "starting_structure": "a measured one from the Crystallography Open Database"}, "ground_state": {"method": "r²SCAN+rVV10", "program": "our DFT code", "energy_above_hull_meV_per_atom": 0, "magnetic_order_without_4f_moments": "none"}, "notes_on_the_results": {"notes": ["The conductivity would be 6% higher without four-phonon scattering, and unchanged in the relaxation-time approximation.", "Our own correction for the longest sound waves, which phono3py's mesh samples poorly, gives 7% of the conductivity.", "The grains' walls are taken to scatter every phonon. The conductivity in grains includes 0.19 W/(m K) of tunnelling, which was calculated again with the walls' scattering added to the modes' widths. The values by axis within one grain include tunnelling.", "Tunnelling isn't calculated again for the mean values without four-phonon scattering and with one isotope of each element, but is held at 0.19 W/(m K).", "By the fitted force constants, the lowest optical mode at Γ is 78 cm⁻¹, moving the atoms mostly perpendicular to c, with 62% of its kinetic energy on Br and 38% on Pr; and the lowest mode of the waves that double the cell, at M, is 27 cm⁻¹, moving the atoms mostly perpendicular to c, with 61% of its kinetic energy on Br and 39% on Pr. Under 40 cm⁻¹ the fit can be off by tens of cm⁻¹, and can hide a weak instability. A mode can be low because its atoms are heavy, so these shares needn't show which atom is held most loosely.", "A separate calculation of its harmonic spectrum, by frozen waves, found no imaginary mode at its own wavevectors.", "The remaining notes are on the crystal's structure and ground state.", "Only estimates put some other structures of this formula higher, so one may still be lower. They rest partly on a stored DFT result in VASP's r²SCAN, shifted by a fit to the scale of our DFT code's r²SCAN+rVV10, and partly on a structure that a learned potential relaxed, and DFT didn't."]}, "run_times": {"this_property": ["Drawing of randomly displaced supercells: 2 s on 4 vCPUs (AMD EPYC).", "Our DFT code, r²SCAN+rVV10 single point, 82 runs: from 6 s (24 atoms, 4 k-points) to 20 s (40 atoms, 3 k-points) on 4 vCPUs (AMD EPYC), summing to 18 min.", "Our DFT code, r²SCAN+rVV10 single point, 30 runs: from 5 s (40 atoms, 4 k-points) to 14 s (40 atoms, 2×2×2 k-mesh) on 16 vCPUs (AMD EPYC), summing to 4.5 min.", "Our DFT code, r²SCAN DFPT permittivity and Born charges with their ground state (8 atoms, 45 k-points, 96-point k-mesh for the field's response in a reduced basis, 288-point k-mesh for the sum of the electric susceptibility): 64 s on 4 vCPUs (AMD EPYC).", "phono3py and FourPhonon, phonon Boltzmann transport with three-phonon scattering and randomly sampled four-phonon processes, after a fit of force constants to given forces (8 atoms, 1,377 three-phonon q-points): 4.8 min on 16 vCPUs (AMD EPYC).", "Together these used 3.7 vCPU-hours."]}}